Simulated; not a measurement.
{"formula": "YMoN3", "space_group": "C2/c", "property": "relaxed structure and formation energy", "method": {"name": "r²SCAN", "program": "dft", "known_error": "On compounds other than oxides and halides in our tests, it missed measured formation enthalpies by 0.06 eV per atom and volumes by 1.6% on average. Its competing phases and elements may have used any of our builds. Put on one zero, their energies agreed within 0.13 meV per atom in nine of ten, but about one magnetic run in fifty ended in another state."}, "notes": ["A learned potential took the relaxation's first steps, and DFT finished it. No distortion of lower symmetry was looked for, except any that an order of spins or orbitals brings, so the crystal may be unstable against one.", "The hull is built from a list of measured and predicted phases of these elements, in the same method. Most of those were relaxed by a learned potential and then loosely by DFT, which in a few left the potential's cell as it was.", "In our tests the cohesive energies of 22 transition metals missed by 0.4 eV per atom on average, and a compound carries its elements' errors in proportion.", "A label such as Y1 counts that element's sites, in the structure's order.", "The formation energy is relative to hcp Y (ferromagnetic in r²SCAN, unlike the real metal; the moments lower that metal by about 40 meV per Y atom), bcc Mo and N₂ molecules.", "Our list of phases has no other structure of this formula, so none was compared.", "The relaxed crystal is itself among the listed phases, one from the Materials Project.", "The gap in r²SCAN is typically 20 to 30% too narrow, by our tests."], "values": {"formation_energy_eV_per_atom": -1.116, "energy_above_hull_meV_per_atom": 0, "cohesive_energy_eV_per_atom": 5.94, "band_gap_eV": 2.32, "gap_is_direct": false, "least_direct_gap_eV": 2.52, "density_g_per_cm3": 5.06, "volume_Å3_per_atom": 14.88, "magnetic_order": "none", "dimensions_of_bonding": 3, "is_polar": false, "nearest_neighbours_Å": {"Mo–N": 1.76, "Y–N": 2.29}, "neighbours": {"Y1": "6 N (2 at 2.29, 2 at 2.37 and 2 at 2.42 Å), 5 Y (2 at 3.51, 1 at 3.66 and 2 at 3.70 Å) and 4 Mo (2 at 3.57 and 2 at 3.61 Å) [YN₆ octahedron, angles 78 to 103°]", "Y2": "8 N (6 at 2.35 to 2.50 and 2 at 3.33 Å), 4 Mo (2 at 3.23 and 2 at 3.58 Å) and 3 Y (1 at 3.66 and 2 at 3.70 Å) [2 more N at 3.84 Å]", "Mo": "4 N at 1.76 to 1.94 Å and 1 Y at 3.23 Å [MoN₄ tetrahedron, uneven bonds, angles 100 to 115°]", "N1": "1 Mo at 1.84 Å and 3 Y (1 at 2.35, 1 at 2.37 and 1 at 2.42 Å)", "N2": "1 Mo at 1.76 Å and 2 Y at 2.29 and 2.47 Å", "N3": "2 Mo at 1.88 and 1.94 Å (137° apart) and 2 Y at 2.50 and 3.33 Å"}, "shortest_distances_of_other_pairs_Å": {"Mo–Mo": 3.55}, "lowest_mixture_of_other_formulas": [{"formula": "YMoN2", "space_group": "Pnma", "share_of_atoms": 0.8, "formation_energy_eV_per_atom": -1.312, "structure_is_from": "Alexandria"}, {"formula": "N2", "space_group": "Pa-3", "share_of_atoms": 0.2, "formation_energy_eV_per_atom": -0.016, "structure_is_from": "the Materials Project"}], "energy_above_that_mixture_meV_per_atom": -63}, "structure": {"cell": {"a": 10.927, "b": 9.396, "c": 6.2, "beta": 110.74}, "sites": [["Y", "4e", 0, 0.0872, 0.25], ["Y", "4e", 0, 0.6981, 0.25], ["Mo", "8f", 0.2097, 0.4078, 0.2358], ["N", "8f", 0.1107, 0.1116, 0.6523], ["N", "8f", 0.1344, 0.2415, 0.1517], ["N", "8f", 0.1417, 0.4952, 0.4529]], "relaxed_in": "r²SCAN", "before_relaxation": {"source": "a calculated one from the Materials Project", "space_group": "C2/c", "cell": {"a": 10.944, "b": 9.412, "c": 6.211, "beta": 110.93}, "sites": [["Y", "4e", 0, 0.0875, 0.25], ["Y", "4e", 0, 0.6998, 0.25], ["Mo", "8f", 0.2095, 0.4082, 0.2341], ["N", "8f", 0.1109, 0.1109, 0.6527], ["N", "8f", 0.1343, 0.2419, 0.1533], ["N", "8f", 0.1418, 0.4976, 0.4493]]}}, "notes_on_the_results": {"notes": ["Through its 6 N, Y1 shares edges with 5 Y, and corners with 6 Mo. Through its 8 N, Y2 shares edges with 5 Y and 4 Mo, and corners with 4 Mo. Through its 4 N, Mo shares edges with 2 Y, and corners with 5 Y and 2 Mo (Mo–N–Mo 137°).", "No moments survive from a start with parallel spins.", "The band gap is indirect, from Γ to a point near k = (0.16, 0, −0.39). The least direct gap lies at a point near k = (0, 0.38, 0). Here k is in the reciprocal axes of the conventional cell."]}, "run_times": {"relaxation_and_ground_state": ["r²SCAN single point, 2 runs (20 atoms): 18 s (36 k-points, spin-polarised) and 50 s (120 k-points) on 4 vCPUs.", "r²SCAN relaxation (20 atoms, 36 k-points, 7 steps): 16 s on 4 vCPUs (AMD EPYC 9R45).", "r²SCAN single point with band energies (20 atoms, 36 k-points, bands at 89 k-points): 12 s on 16 vCPUs (AMD EPYC).", "r²SCAN single point with band energies, 2 runs (20 atoms, 36 k-points): 12 s (bands at 15 k-points) and 14 s (bands at 24 k-points) on 4 vCPUs (AMD EPYC).", "Together these used 11 vCPU-minutes."]}}